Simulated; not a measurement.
{"formula": "YbHg2", "space_group": "P6/mmm", "property": "Bader charges", "method": {"name": "r²SCAN, with Bader's analysis of the density", "program": "our DFT code", "known_error": "In our tests on over 100 crystals, our DFT code's and VASP's mean charges of an element differed by 0.01 e in the median, and by about 0.3 e at most, in perchlorates, where our DFT code's match a calculation with all the electrons."}, "notes": ["A Bader charge is not an oxidation state: in a salt it's usually smaller, and in an alloy it also counts how the atoms share the space.", "Our own script averages the atoms' charges, and gives any maximum of the density on a bond between two like atoms of a non-metal or metalloid to those atoms.", "Electrons between the atoms, as in an electride, count as an atom's unless the density has a maximum there.", "The values leave out spin–orbit coupling.", "The remaining notes are on the crystal's structure and ground state.", "A measured crystal that otherwise matches it is reported with a distortion to a lower symmetry, which the calculated one lacks.", "r²SCAN binds trivalent Yb too weakly, by about 0.6 eV for each Yb atom beyond its usual error, and divalent YbCl₂ by 0.4, in our tests against measurement. It also puts Yb's filled 4f levels too high, which narrows the gap of a compound of divalent Yb or closes it."], "caution": "The crystal's structure or ground state is in some doubt; see the notes after the results.", "structure": {"cell": {"a": 4.908, "c": 3.496}, "sites": [["Yb", "1a", 0, 0, 0], ["Hg", "2d", "1/3", "2/3", 0.5]], "relaxed_in": "r²SCAN", "starting_structure": "a measured one from the Crystallography Open Database"}, "values": {"mean_charges_e": {"Yb": 1.4, "Hg": -0.7}, "mean_basin_volumes_Å3": {"Yb": 17.7, "Hg": 27.6}}, "ground_state": {"method": "r²SCAN", "program": "our DFT code", "energy_above_hull_meV_per_atom": 0, "magnetic_order": "none"}, "notes_on_the_results": {"notes": ["The remaining notes are on the crystal's structure and ground state.", "The crystal's relaxation began in space group P-3m1 with 3 atoms in the primitive cell, and ended within 0.03 Å of the higher symmetry of space group P6/mmm.", "Spin–orbit coupling takes the ground state's density of states at the Fermi level from 0.73 to 1.59 per eV per atom. So large a change may come from a sharp peak, and is then unreliable."]}, "run_times": {"this_property": ["Our DFT code, r²SCAN single point with Bader charges (3 atoms, 3,648 k-points): 29 s on 4 vCPUs (AMD EPYC)."]}}